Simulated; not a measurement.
{"formula": "RbRuO4", "space_group": "I4_1/a", "property": "Bader charges", "method": {"name": "r²SCAN, with Bader's analysis of the density", "program": "our DFT code", "known_error": "In our tests on over 100 crystals, our DFT code's and VASP's mean charges of an element differed by 0.01 e in the median, and by about 0.3 e at most, in perchlorates, where our DFT code's match a calculation with all the electrons."}, "notes": ["A Bader charge is not an oxidation state: in a salt it's usually smaller, and in an alloy it also counts how the atoms share the space.", "Our own script averages the atoms' charges, and gives any maximum of the density on a bond between two like atoms of a non-metal or metalloid to those atoms.", "The remaining notes are on the crystal's structure and ground state.", "r²SCAN can choose the wrong magnetic order, or give one to a crystal that really has none."], "caution": "The crystal's structure or ground state is in some doubt; see the notes after the results.", "structure": {"origin_choice": 2, "cell": {"a": 5.843, "c": 13.138}, "sites": [["Rb", "4a", 0, 0.25, 0.125], ["Ru", "4b", 0, 0.25, 0.625], ["O", "16f", 0.1109, 0.0286, 0.6964]], "relaxed_in": "r²SCAN", "starting_structure": "a calculated one from the Alexandria database"}, "values": {"mean_charges_e": {"Rb": 0.91, "Ru": 2.29, "O": -0.8}, "mean_basin_volumes_Å3": {"Rb": 25.9, "Ru": 11.7, "O": 18.5}}, "ground_state": {"method": "r²SCAN", "program": "our DFT code", "energy_above_hull_meV_per_atom": 0, "magnetic_order": "antiferromagnetic"}, "notes_on_the_results": {"notes": ["The remaining notes are on the crystal's structure and ground state.", "Without a U, the gap in r²SCAN of a compound with moments on an open d shell can be several times too narrow.", "The ground state leaves out spin–orbit coupling, which is strong on Ru, and can change or remove the moments, and with them the order and any gap."]}, "run_times": {"this_property": ["Our DFT code, r²SCAN single point with Bader charges (12 atoms, 192 k-points, spin-polarised): 26 s on 16 vCPUs (AMD EPYC)."]}}